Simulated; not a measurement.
{"formula": "Mg6Zn2Ga", "space_group": "Immm", "property": "plasma frequency and Fermi velocity", "method": {"name": "r²SCAN", "program": "The DFT code and BoltzTraP2 26.3.1", "known_error": "In our tests on 28 metals, its plasma frequencies missed the measured ones by 13% in the median and were mostly too high, most of all in the magnets Fe and FeSn, at 1.7 and 2.6 times the measured."}, "notes": ["BoltzTraP2 interpolated the bands from 5373 irreducible k-points. The sums over the Fermi surface are at 300 K, without spin–orbit coupling. The plasma frequency is Drude's, unscreened. All electrons are taken to have one mean free path λ, which isn't calculated. Correlations that make electrons heavier are left out."], "structure": {"cell": {"a": 8.455, "b": 8.934, "c": 9.445}, "sites": [["Mg", "8l", 0, 0.2132, 0.1709], ["Mg", "8m", 0.3048, 0, 0.2528], ["Mg", "8n", 0.316, 0.2752, 0], ["Zn", "4e", 0.1546, 0, 0], ["Zn", "4i", 0, 0, 0.3703], ["Ga", "2b", 0, 0.5, 0.5], ["Ga", "2d", 0.5, 0, 0.5]], "relaxed_in": "r²SCAN", "starting_structure": "a calculated one from the Alexandria database"}, "values": {"plasma_frequency_eV": 5.56, "rms_fermi_velocity_1e5_m_per_s": 8.35, "resistivity_times_mean_free_path_1e-16_ohm_m2": 14.1, "lowest_plasma_frequency_eV": 5.35, "highest_plasma_frequency_eV": 5.71, "resistivity_times_mean_free_path_along_best_axis_1e-16_ohm_m2": 13.6, "resistivity_times_mean_free_path_along_worst_axis_1e-16_ohm_m2": 15.1}, "ground_state": {"method": "r²SCAN", "program": "dft", "energy_above_hull_meV_per_atom": 38, "magnetic_order": "none"}, "notes_on_the_results": {"notes": ["The plasma frequency is 5.71 eV along a, 5.60 along c and 5.35 along b, with a root mean square of 5.56. On their own k-mesh, these sums have 0.34 states per eV and atom at the Fermi level.", "The resistivity times λ is 13.6 × 10⁻¹⁶ Ω m² along c, 13.7 along a and 15.1 along b, with a harmonic mean of 14.1."]}, "run_times": {"this_property": ["r²SCAN single point with band energies, 13 runs (18 atoms, 5×5×5 k-mesh): from 10 s (bands at 46 k-points) to 85 s (bands at 1,791 k-points) on 16 vCPUs, summing to 8.4 min.", "BoltzTraP2, band interpolation and Boltzmann transport, 5 runs (18 atoms, 8 bands): from 11 s (46 irreducible k-points) to 39 s (1,879 irreducible k-points) on 4 vCPUs (AMD EPYC), summing to 94 s.", "BoltzTraP2, band interpolation and Boltzmann transport (18 atoms, 8 bands, 5,373 irreducible k-points): 97 s on 32 vCPUs (AMD EPYC).", "Together these used 3.2 vCPU-hours."]}}